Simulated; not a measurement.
{"formula": "SrAc2H8", "space_group": "Immm", "property": "relaxed structure and formation energy", "method": {"name": "r²SCAN", "program": "dft", "known_error": "On compounds other than oxides and halides in our tests, it missed measured formation enthalpies by 0.06 eV per atom and volumes by 1.6% on average."}, "notes": ["A learned potential took the relaxation's first steps, and DFT finished it. No distortion of lower symmetry was looked for, except any that an order of spins or orbitals brings, so the crystal may be unstable against one.", "The values with spin–orbit coupling rest on a further run, with no atom moved. All the others leave it out.", "The hull is built from a list of measured and predicted phases of these elements, in the same method. Most of those were relaxed by a learned potential and then loosely by DFT, which in a few left the potential's cell as it was.", "The formation energy leaves out zero-point energy, which matters with so much hydrogen.", "A label such as H1 counts that element's sites, in the structure's order.", "The formation energy is relative to fcc Sr (ferromagnetic in r²SCAN, unlike the real metal; the moments lower that metal by about 8 meV per Sr atom), fcc Ac and H₂ molecules.", "Our list of phases has no other structure of this formula, so none was compared.", "Actinium has no stable isotope, so this crystal is radioactive.", "The gap in r²SCAN is typically 20 to 30% too narrow, by our tests."], "structure": {"cell": {"a": 4.189, "b": 5.681, "c": 12.507}, "sites": [["Sr", "2a", 0, 0, 0], ["Ac", "4i", 0, 0, 0.3229], ["H", "4h", 0, 0.2257, 0.5], ["H", "4j", 0.5, 0, 0.1858], ["H", "8l", 0, 0.2664, 0.1528]], "relaxed_in": "r²SCAN", "before_relaxation": {"source": "a calculated one from the Alexandria database", "space_group": "Immm", "cell": {"a": 4.167, "b": 5.643, "c": 12.423}, "sites": [["Sr", "2a", 0, 0, 0], ["Ac", "4i", 0, 0, 0.3228], ["H", "4h", 0, 0.2261, 0.5], ["H", "4j", 0.5, 0, 0.1848], ["H", "8l", 0, 0.2661, 0.1537]]}}, "values": {"formation_energy_eV_per_atom": -0.676, "energy_above_hull_meV_per_atom": 0, "cohesive_energy_eV_per_atom": 3.18, "band_gap_eV": 2.02, "gap_is_direct": false, "least_direct_gap_eV": 3.11, "density_g_per_cm3": 6.13, "volume_Å3_per_atom": 13.53, "magnetic_order": "none", "formation_energy_with_spin_orbit_eV_per_atom": -0.675, "band_gap_with_spin_orbit_eV": 2.02, "least_direct_gap_with_spin_orbit_eV": 3.11, "dimensions_of_bonding": 3, "is_polar": false, "nearest_neighbours_Å": {"H–H": 2.42, "Sr–H": 2.44, "Ac–H": 2.5}, "neighbours": {"Sr": "12 H (4 at 2.44, 4 at 2.61 and 4 at 3.13 Å) [distorted SrH₁₂ cuboctahedron]", "Ac": "12 H at 2.50 to 2.84 Å [AcH₁₂ anticuboctahedron]", "H1": "2 Ac at 2.56 Å and 2 Sr at 2.61 Å", "H2": "2 H at 2.42 Å (67° apart), 4 Ac (2 at 2.71 and 2 at 2.84 Å) and 2 Sr at 3.13 Å", "H3": "1 H at 2.42 Å, 1 Sr at 2.44 Å and 3 Ac (2 at 2.50 and 1 at 2.61 Å)"}, "shortest_distances_of_other_pairs_Å": {"Ac–Ac": 3.97}, "lowest_mixture_of_other_formulas": [{"formula": "AcH3", "space_group": "Fm-3m", "share_of_atoms": 0.727, "formation_energy_eV_per_atom": -0.675, "structure_is_from": "the Materials Project"}, {"formula": "SrH2", "space_group": "Pnma", "share_of_atoms": 0.273, "formation_energy_eV_per_atom": -0.661, "structure_is_from": "the Materials Project"}], "energy_above_that_mixture_meV_per_atom": -4}, "notes_on_the_results": {"notes": ["Through its 12 H, Sr shares faces with 2 Sr and 10 Ac, and corners with 4 Ac. Through its 12 H, Ac shares faces with 5 Sr and 6 Ac, an edge with 1 Ac, and corners with 2 Sr and 2 Ac.", "The relaxed crystal is itself among the listed phases, one from Alexandria.", "No moments survive from a start with parallel spins.", "The band gap is indirect, from a point near k = (0, 0.22, 1) to a point near k = (0.4, 0, 1). The least direct gap lies at a point near k = (0.16, 0, 1). Here k is in the reciprocal axes of the conventional cell."]}, "run_times": {"relaxation_and_ground_state": ["The learned potential PET-MAD, first guess at the structure, which DFT may not use (11 atoms): 11 s on 4 vCPUs (AMD EPYC).", "r²SCAN single point, 3 runs (11 atoms): from 5 s (48 k-points) to 19 s (64 k-points, spin-polarised) on 4 vCPUs (AMD EPYC), summing to 33 s.", "r²SCAN relaxation (11 atoms, 64 k-points, 8 steps): 33 s on 4 vCPUs (AMD EPYC).", "r²SCAN single point with band energies, 3 runs (11 atoms, 64 k-points): from 6 s (bands at 10 k-points) to 12 s (bands at 93 k-points) on 4 vCPUs (AMD EPYC), summing to 25 s.", "r²SCAN+SOC single point with band energies (11 atoms, 48 k-points, bands at 12 k-points): 9 s on 16 vCPUs (AMD EPYC).", "Together these used 9.2 vCPU-minutes."]}}